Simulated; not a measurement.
{"formula": "Ca3Ga2Sn2", "space_group": "C2/m", "property": "optical response and colour of a metal", "method": {"name": "r²SCAN", "program": "dft", "known_error": "In our tests on 21 metals, its reflectance near 633 nm missed the measured one by 4 percentage points in the median, but by 19 to 28 in copper, TiN and AuAl₂, and in an earlier test by 38 in VN."}, "notes": ["The spectrum is that of independent particles, without local fields or spin–orbit coupling. The free electrons' damping isn't calculated, but taken as 0.1 eV. The transitions between bands are smeared by 0.1 eV, and their lifetimes, which would smooth peaks and dips, are left out.", "A reflectance is a flat surface's at normal incidence, and the colour is that of its mirror reflection in daylight. They and ε are means over polarisations. The film is free-standing and has that mean ε, and the sunlight is AM1.5G. The sphere is far smaller than the wavelength, and a value for a range is a mean over photon energy. The dip is the lowest clear local minimum from 390 to 750 nm, and its place is only rough.", "The lowest plasmon is taken as the first energy at which ε₁ rises through zero with an ε₂ under 2, or under 5 if that zero is sharp. The strongest peak of energy loss can lie far higher. Over 8 eV ε₁ often grazes zero, so the plasmon can be many eV wide, and another zero could have counted. Its energy hasn't been tested against measurement."], "caution": "The crystal's structure or ground state is in some doubt; see the notes after the results.", "structure": {"cell": {"a": 11.476, "b": 4.407, "c": 8.22, "beta": 114.68}, "sites": [["Ca", "2a", 0, 0, 0], ["Ca", "4i", 0.1808, 0, 0.6435], ["Ga", "4i", 0.3052, 0, 0.0549], ["Sn", "4i", 0.4674, 0, 0.6617]], "relaxed_in": "r²SCAN", "starting_structure": "a calculated one from the Alexandria database"}, "values": {"unscreened_plasma_energy_of_free_electrons_eV": 3.18, "least_unscreened_plasma_energy_over_polarisations_eV": 2.1, "polarisation_of_plasmon_and_onset": "in the direction in which the crystal conducts best", "lowest_plasmon_eV": 12.46, "interband_onset_eV": null, "reflectance_percent": {"450 nm": 48, "550 nm": 50, "633 nm": 49, "650 nm": 50}, "permittivity_at_633_nm": {"ε1": 3.6, "ε2": 17}, "dip_in_reflectance": {"wavelength_nm": 600, "reflectance_percent": 46}, "interband_ε2": {"0.5 eV": 14, "0.75 eV": 14, "1 eV": 12, "1.25 eV": 12, "1.5 eV": 16, "2 eV": 16, "3 eV": 13, "5 eV": 7.2}, "colour_CIELAB": {"L*": 76, "a*": -4, "b*": 1, "C*": 4}, "sunlight_absorbed_by_an_opaque_piece_percent": 51, "daylight_through_a_10_nm_film_percent": 25, "width_of_hyperbolic_range_eV": 0.33, "absorption_of_a_small_sphere_in_water_um2_per_um3": {"400 to 700 nm": 16, "700 to 1350 nm": 5.6}, "mean_interband_ε2_from_800_to_2500_nm": 13}, "ground_state": {"method": "r²SCAN", "program": "dft", "energy_above_hull_meV_per_atom": 37, "magnetic_order": "none"}, "notes_on_the_results": {"notes": ["The free electrons' plasma energy is 3.18 eV (4.1 along b, 3.0 along c and 2.1 perpendicular to the bc plane). The plasmon is given for light polarised in the direction in which the crystal conducts best. That polarisation's ε₁ first rises through zero at 1.12 eV, but with an ε₂ of 6.4 that is too damped to count as a plasmon. The lowest zero that is sharp, or has little loss, is the plasmon at 12.46 eV.", "Up to 8 eV, the mean ε₂ of the transitions between bands has a local peak of 22 at 1.8 eV. For light polarised in the direction in which the crystal conducts best, the ε₂ of the transitions between bands is already over 1 at 0.3 eV, the lowest energy that is looked at, so no onset is given. A clear window, in which it stays under 1 just above the plasmon, is looked for only where the plasmon lies under 5 eV.", "At 633 nm, by axis, ε is −1.5 + 21i at 6° from c, 1.3 + 12i along b and 11 + 19i nearly perpendicular to the bc plane. Depending on the polarisation, the reflectance runs from 44 to 55%, a contrast of 12 points by the unrounded values.", "The absorption of a small sphere of it in water has no strong, clear peak between 0.5 and 5 eV, but rises to 70 μm² per μm³ by 5 eV. The sphere's plasmon needs ε₁ near −3.5 and a small ε₂.", "From 0.57 eV to 0.90 eV the crystal is hyperbolic: ε₁ is negative for one polarisation and positive for another, and in both larger in size than ε₂. The loss matters least at 0.78 eV, where ε is −16 + 11i along b and 16 + 11i nearly perpendicular to the bc plane. Its lower end is set by the positive ε₁, and just beyond it ε is 11 + 11i nearly perpendicular to the bc plane. Its upper end is set by the negative ε₁, and just beyond it ε is −8.6 + 8.6i along b.", "The remaining notes are on the crystal's structure and ground state.", "Another structure of this formula, one from OQMD in space group Immm, lies 27 meV per atom below the crystal."]}, "run_times": {"this_property": ["r²SCAN single point with independent-particle optics (7 atoms, 360 k-points, 180-point k-mesh for the optics, 111 bands, k·p interpolation between the k-points): 2.2 min on 4 vCPUs (Intel Xeon)."]}}